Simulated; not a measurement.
{"formula": "MgSnGe2O6", "space_group": "C2/c", "property": "effective masses", "method": {"name": "r²SCAN without spin–orbit coupling or phonons, as the bare bands' conductivity masses, averaged over each edge's carriers at 300 K", "program": "The DFT code and BoltzTraP2 26.3.1", "known_error": "In our tests against HSE06 with spin–orbit coupling, r²SCAN's mean masses were 8% off for the electrons of 12 semiconductors and 13% off for the holes of nine, which were mostly too light."}, "notes": ["A carrier's mass is the harmonic mean over directions.", "The distance to the next band is the least at one k-point, among the states within 0.1 eV of the edge.", "Coordinates of k are in the reciprocal axes of the conventional cell.", "The remaining notes are on the crystal's structure and ground state.", "The gap in r²SCAN is typically 20 to 30% too narrow, by our tests."], "values": {"electron_mass_mₑ": 1.0, "electron_masses_by_direction_mₑ": {"at 9° from c": 0.55, "along b": 1.2, "at 9° from the normal to the bc plane": 3.3}, "electron_density_of_states_mass_mₑ": 1.8, "effective_density_of_conduction_states_at_300_K_per_cm3": 5.9e+19, "conduction_bottom_at": "near k = (0.87, 0.01, −0.02)", "distance_to_the_next_conduction_band_eV": 0.82, "hole_mass_mₑ": 2.5, "hole_masses_by_direction_mₑ": {"along b": 1.7, "at 20° from c": 2.1, "at 20° from the normal to the bc plane": 9.3}, "hole_density_of_states_mass_mₑ": 3.2, "effective_density_of_valence_states_at_300_K_per_cm3": 1.4e+20, "valence_top_at": "Γ", "distance_to_the_next_valence_band_eV": 0.52}, "structure": {"cell": {"a": 10.766, "b": 9.971, "c": 5.628, "beta": 108.81}, "sites": [["Mg", "4e", 0, 0.2109, 0.25], ["Sn", "4e", 0, 0.6352, 0.25], ["Ge", "8f", 0.2193, 0.0968, 0.7034], ["O", "8f", 0.0884, 0.2084, 0.6151], ["O", "8f", 0.1333, 0.3243, 0.1586], ["O", "8f", 0.1862, 0.0334, 0.3892]], "relaxed_in": "r²SCAN", "starting_structure": "a calculated one from the Alexandria database"}, "ground_state": {"method": "r²SCAN", "program": "dft", "energy_above_hull_meV_per_atom": 109, "magnetic_order": "none"}, "run_times": {"this_property": ["r²SCAN single point with band energies, 5 runs (20 atoms, 36 k-points): from 8 s (bands at 60 k-points) to 21 s (bands at 320 k-points) on 16 vCPUs (AMD EPYC), summing to 84 s.", "r²SCAN single point with band energies (20 atoms, 36 k-points, bands at 1 k-point): 11 s on 4 vCPUs (AMD EPYC).", "BoltzTraP2, band interpolation and Boltzmann transport (20 atoms, 3 bands, 558 irreducible k-points): 7 s on 4 vCPUs (AMD EPYC).", "Together these used 24 vCPU-minutes."]}}